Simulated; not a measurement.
{"formula": "AgAu8Ga2", "space_group": "C2/m", "property": "Bader charges", "method": {"name": "r²SCAN, with Bader's analysis of the density", "program": "our DFT code", "known_error": "In our tests on over 100 crystals, our DFT code's and VASP's mean charges of an element differed by 0.01 e in the median, and by about 0.3 e at most, in perchlorates, where our DFT code's match a calculation with all the electrons."}, "notes": ["Sites are numbered by element in the order of the structure's list, and are given only where an element's atoms differ by 0.05 e or more.", "A Bader charge is not an oxidation state: in a salt it's usually smaller, and in an alloy it also counts how the atoms share the space.", "Our own script averages the atoms' charges, and gives any maximum of the density on a bond between two like atoms of a non-metal or metalloid to those atoms.", "Electrons between the atoms, as in an electride, count as an atom's unless the density has a maximum there.", "The values leave out spin–orbit coupling."], "structure": {"cell": {"a": 15.283, "b": 4.023, "c": 6.655, "beta": 110.98}, "sites": [["Ag", "2a", 0, 0, 0], ["Au", "4i", 0.0942, 0, 0.464], ["Au", "4i", 0.1766, 0, 0.9386], ["Au", "4i", 0.3422, 0, 0.7597], ["Au", "4i", 0.4584, 0, 0.2585], ["Ga", "4i", 0.2927, 0, 0.3349]], "relaxed_in": "r²SCAN", "starting_structure": "a calculated one from the Alexandria database"}, "values": {"mean_charges_e": {"Ag": 0.28, "Au": -0.23, "Ga": 0.76}, "charges_of_unlike_sites_e": {"Au1": -0.22, "Au2": -0.25, "Au3": -0.28, "Au4": -0.16}, "mean_basin_volumes_Å3": {"Ag": 15.7, "Au": 18.9, "Ga": 12.2}}, "ground_state": {"method": "r²SCAN", "program": "our DFT code", "energy_above_hull_meV_per_atom": 32, "magnetic_order": "none"}, "run_times": {"this_property": ["Our DFT code, r²SCAN single point with Bader charges (11 atoms, 450 k-points): 21 s on 16 vCPUs (AMD EPYC)."]}}